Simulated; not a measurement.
{"formula": "Ba3Sb2O6", "space_group": "P-1", "property": "Seebeck coefficient against doping and temperature", "of": {"carriers": "electrons"}, "method": {"name": "Boltzmann equation at a constant relaxation time, on HSE06's bands with spin–orbit coupling, as our own script fitted them to its levels and r²SCAN's", "program": "The DFT code and BoltzTraP2 26.3.1", "known_error": "In our only tests with gaps over 1 eV in r²SCAN, on three oxides and TiCoSb, whose gaps reach 2.2 eV, it fell short of all 14 measured coefficients, typically by a third. Our checks add no k-points between the lines that a note describes, so a value can occasionally be off by several times what they show, above all where many bands cross near an edge, as in a supercell."}, "notes": ["Each mass is that of one parabolic band with as many electrons and the same conductivity or Seebeck coefficient.", "The values without an axis are for grains of all orientations side by side. In so low a symmetry the axes are the conductivity's principal ones, which are found anew at each doping and temperature.", "While one sign of carrier conducts, the coefficient depends on how the relaxation time changes with energy, and not on its length. The second set of values has scattering in proportion to the density of states, which in doped crystals missed measurements by more, nearly always falling short, and sometimes had the wrong sign.", "The highest power factor is sought among the dopings of 10¹⁷ to 10²¹ per cm³ that give the coefficient the carriers' own sign, and leave the Fermi level within 0.5 eV of the gap.", "Doping only moves the Fermi level in the static crystal's bands, which is crude at 10²¹ per cm³. Phonon drag and polarons are left out, and whether the crystal can be so doped or so heated isn't calculated.", "The remaining notes are on the crystal's structure and ground state.", "The gap in r²SCAN is typically 20 to 30% too narrow, by our tests."], "structure": {"cell": {"a": 6.166, "b": 9.799, "c": 12.159, "alpha": 105.02, "beta": 90.39, "gamma": 107.98}, "sites": [["Ba", "1a", 0, 0, 0], ["Ba", "2i", 0.1498, 0.2753, 0.7886], ["Ba", "2i", 0.2201, 0.3971, 0.2041], ["Ba", "2i", 0.3893, 0.7895, 0.4392], ["Ba", "2i", 0.4866, 0.966, 0.7996], ["Sb", "2i", 0.0453, 0.0986, 0.3777], ["Sb", "2i", 0.2387, 0.4956, 0.583], ["Sb", "2i", 0.3167, 0.6644, 0.9936], ["O", "2i", 0.0102, 0.5654, 0.3223], ["O", "2i", 0.0276, 0.1108, 0.22], ["O", "2i", 0.0664, 0.7487, 0.012], ["O", "2i", 0.2056, 0.9514, 0.3455], ["O", "2i", 0.2663, 0.0384, 0.6386], ["O", "2i", 0.3776, 0.7082, 0.6556], ["O", "2i", 0.3907, 0.68, 0.1516], ["O", "2i", 0.4353, 0.4184, 0.6584], ["O", "2i", 0.4365, 0.1616, 0.0205]], "relaxed_in": "r²SCAN", "starting_structure": "a measured one from the Crystallography Open Database"}, "values": {"net_doping_per_cm3": [1e+18, 1e+19, 1e+20, 1e+21], "seebeck_coefficient_microvolt_per_K": {"300 K": [-657, -459, -262, -66], "600 K": [-708, -510, -311, -112], "900 K": [-742, -544, -345, -149]}, "seebeck_coefficient_with_scattering_by_density_of_states_microvolt_per_K": {"300 K": [-613, -416, -223, -64], "600 K": [-704, -506, -310, -131], "900 K": [-752, -554, -356, -168]}, "seebeck_coefficient_by_axis_microvolt_per_K": {"best conducting": {"300 K": [-666, -467, -270, -72], "600 K": [-716, -518, -319, -121], "900 K": [-750, -552, -353, -158]}, "second": {"300 K": [-649, -451, -253, -58], "600 K": [-696, -498, -299, -96], "900 K": [-726, -528, -329, -129]}, "third": {"300 K": [-628, -429, -232, -42], "600 K": [-682, -483, -284, -82], "900 K": [-716, -518, -320, -124]}}, "conductivity_over_relaxation_time_1e18_per_ohm_m_s": {"300 K": [0.011, 0.11, 1.1, 7.4], "600 K": [0.0072, 0.071, 0.7, 5.4], "900 K": [0.0056, 0.056, 0.55, 4.6]}, "conductivity_over_relaxation_time_by_axis_1e18_per_ohm_m_s": {"best conducting": {"300 K": [0.021, 0.21, 2.0, 15], "600 K": [0.014, 0.14, 1.4, 11], "900 K": [0.012, 0.12, 1.1, 9.9]}, "second": {"300 K": [0.009, 0.089, 0.86, 5.5], "600 K": [0.0054, 0.054, 0.52, 3.8], "900 K": [0.0039, 0.039, 0.38, 3.0]}, "third": {"300 K": [0.0032, 0.032, 0.3, 1.6], "600 K": [0.0017, 0.017, 0.16, 1.1], "900 K": [0.0011, 0.011, 0.11, 0.84]}}, "fermi_level_above_the_conduction_band_bottom_eV": {"300 K": [-0.14, -0.08, -0.02, 0.07], "600 K": [-0.34, -0.22, -0.1, 0.05], "900 K": [-0.54, -0.37, -0.18, 0.02]}, "conductivity_mass_in_electron_masses": {"300 K": [2.6, 2.6, 2.7, 3.8], "600 K": [3.9, 3.9, 4.0, 5.2], "900 K": [5.1, 5.1, 5.2, 6.1]}, "seebeck_mass_in_electron_masses": {"300 K": [3.6, 3.6, 3.5, 2.3], "600 K": [2.6, 2.6, 2.6, 2.1], "900 K": [2.3, 2.3, 2.3, 2.0]}, "highest_power_factor_over_relaxation_time_1e10_W_per_m_K2_s": {"300 K": 8.5, "600 K": 9.4, "900 K": 11}, "doping_at_that_power_factor_per_cm3": {"300 K": 2e+20, "600 K": 4e+20, "900 K": 6e+20}, "seebeck_coefficient_at_that_power_factor_microvolt_per_K": {"300 K": -187, "600 K": -195, "900 K": -191}, "gap_of_these_bands_eV": 3.78}, "ground_state": {"method": "r²SCAN", "program": "dft", "energy_above_hull_meV_per_atom": 0, "magnetic_order": "none"}, "notes_on_the_results": {"notes": ["The bands are r²SCAN's, corrected by a fit to HSE06's own levels at 34 k-points. Near the edges the fit misses a point that is left out of it by about 4 meV, on average.", "The bands have a gap of 3.78 eV, against a gap of 3.17 eV in r²SCAN with spin–orbit coupling.", "Within 0.3 eV of their bottom, the conduction bands have minima at Γ (one valley), at a point near k = (0.27, 0.27, 0.06) (2 valleys, 0.01 eV higher), at the zone-boundary point k = (0, 0, 0.5) (one valley, 0.13 eV higher), at a point near k = (−0.1, 0.52, 0.03) (2 valleys, 0.18 eV higher) and further off at other points. Here k is in the reciprocal axes of the conventional cell. Valleys with a barrier of under 15 meV between them count as one. Where two bands cross, the interpolation can make the crossing look like a valley.", "The sums count the calculated bands' states within 1.2 eV of the band edges, with BoltzTraP2's limit on the Fermi function's argument (fd._FD_XMAX) set to 60. For the second set, our script finds the mean squared velocity at each energy in bins of 0.005 meV, on up to eight randomly shifted k-meshes.", "BoltzTraP2 interpolated the bands from 381 k-points that symmetry leaves distinct, and misses further points near the edges by about 3 meV. The crystal's lattice planes lie up to 11.7 Å apart, so each k-point near a band edge was put on a line of 12 across the zone, at right angles to those planes. As a check, the sums were repeated with lines of half as many, and with a Fourier series that is smoother from one line to the next, each time with other random shifts. That changes the given tables of Seebeck coefficients and conductivities by 3% or less, with a coefficient's size taken as at least 86 μV/K and at most 500."]}, "run_times": {"this_property": ["r²SCAN+SOC single point with band energies, 6 runs (33 atoms, 18 k-points): from 30 s (bands at 4 k-points) to 90 s (bands at 43 k-points) on 16 vCPUs (AMD EPYC), summing to 6.5 min.", "Gaussian-process model of a hybrid's correction to the bands, 3 runs: 2 s each on 4 vCPUs (Intel Xeon), summing to 6 s.", "HSE06+SOC single point with band energies, 5 runs (33 atoms, 6 k-points, bands at 6 k-points, light settings): 1.7 to 2.7 min each on 32 vCPUs (AMD EPYC), summing to 11 min.", "r²SCAN+SOC single point with band energies, 5 runs (33 atoms, 18 k-points, bands at 49 k-points): 2.7 to 11 min each on 16 vCPUs (Intel Xeon), summing to 26 min.", "BoltzTraP2, band interpolation and Boltzmann transport, 3 runs (33 atoms, 14 bands): from 15 s (381 irreducible k-points) to 17 s (192 irreducible k-points) on 4 vCPUs (Intel Xeon), summing to 48 s.", "BoltzTraP2, band interpolation and search for valleys (33 atoms, 14 bands, 142 irreducible k-points): 2 s on 4 vCPUs (Intel Xeon).", "Together these used 15 vCPU-hours."]}}